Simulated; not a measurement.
{"formula": "BiPd2Te2", "space_group": "P6_3/mmc", "property": "electric field gradients and quadrupole couplings", "method": {"name": "r²SCAN+rVV10", "program": "our DFT code", "known_error": "In our tests on 74 crystals, 83 quadrupole couplings of various elements lay typically 10% from the measured ones, and within 25% four times in five, though small ones can be far off."}, "notes": ["The gradients are for atoms at rest. Vzz is the tensor's principal value of largest size. A coupling is the size of eQVzz/h, for the isotope's tabulated quadrupole moment Q (Stone, IAEA, INDC(NDS)-0833, 2021, and for Bi arXiv:2503.19488). The gradients are calculated with harder PAW data than usual, which can change the gradients at elements other than Bi by about a tenth.", "Spin–orbit coupling is left out, which can move the gradients at and beside Bi and Te. In our tests it moved some heavy elements' by next to nothing, and Bi's in Bi₂Se₃ by over half.", "The gradient at Pd is what is left of large parts that cancel. In our repeats of gradients over 0.3 × 10²¹ V/m² that passed our other checks, our DFT code's and VASP's sizes differed by over a quarter at 3 of 36 sites of Pd and 12 of 55 of Pt."], "caution": "Some of these results are doubtful; see the notes after them.", "structure": {"cell": {"a": 4.19, "c": 15.664}, "sites": [["Bi", "2c", "1/3", "2/3", 0.25], ["Pd", "4e", 0, 0, 0.1571], ["Te", "4f", "1/3", "2/3", 0.5794]], "relaxed_in": "r²SCAN+rVV10", "starting_structure": "a calculated one from the Alexandria database"}, "values": {"sites": {"Bi": {"Vzz_1e21_V_per_m2": 38.4, "asymmetry": 0.0, "Vzz_axis": "along c", "isotope": "209Bi", "quadrupole_coupling_size_MHz": 392, "highest_NQR_line_MHz": 65.4}, "Pd": {"Vzz_1e21_V_per_m2": 0.72, "asymmetry": 0.0, "isotope": "105Pd", "quadrupole_coupling_size_MHz": 11.5, "highest_NQR_line_MHz": 3.44}, "Te": {"Vzz_1e21_V_per_m2": 4.77, "asymmetry": 0.0}}}, "ground_state": {"method": "r²SCAN+rVV10", "program": "our DFT code", "energy_above_hull_meV_per_atom": 30, "magnetic_order": "none"}, "notes_on_the_results": {"notes": ["By Löwdin's projections, Bi's p orbital along the axis of Vzz holds 0.93 electrons, and the two across it 1.08 each on average. These counts move charge from anions to cations, so they compare only between sites with like neighbours, and to about 0.03 electron. In our tests an imbalance of under 0.2 electron followed the gradient poorly.", "At Pd and Te, a coarser mesh of k-points may change the gradient by up to a quarter, or by 0.04 × 10²¹ V/m² where it is small."]}, "run_times": {"this_property": ["Our DFT code, r²SCAN+rVV10 single point with electric field gradients, 2 runs (10 atoms, 800 eV cutoff): 19 s (900 k-points) and 38 s (2,400 k-points) on 16 vCPUs (AMD EPYC).", "Our DFT code, r²SCAN+rVV10 single point (10 atoms, 576 k-points): 35 s on 4 vCPUs (AMD EPYC).", "Together these used 18 vCPU-minutes."]}}